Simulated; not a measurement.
{"material": "amorphous As₁₆P₅Se₇₉", "family": "infrared chalcogenide glasses", "design": {"base": "Se", "second": "As", "second_percent": 16, "third": "P", "third_percent": 5, "fourth": null, "fourth_percent": 0}, "nominal_atomic_percent": {"As": 16.0, "P": 5.0, "Se": 79.0}, "method": "A learned potential (a NEP) cooled 6 melts of about 100 atoms (starting temperature 1200 K) at 0.7 K/ps, under 0.3 GPa, and another, PET-MAD, annealed them. r²SCAN+rVV10 then relaxed each glass's atoms and volume at 0 K. The melts were cooled under a load, which was chosen to bring six trial glasses near their measured densities. So fast a quench leaves more disorder than a real glass has, and the composition may really crystallise or unmix. The cells were relaxed in r²SCAN+rVV10 at one k-point, without spin, first by VASP and then more tightly by our DFT code, which moved a cell's atoms by up to 1.25 Å. The density, the neighbours, the spectrum and HSE06's levels are our DFT code's, of the cells as it left them. The moduli, the formation energy and any dielectric constant are VASP's, of the cells as VASP had left them. A cell counts as relaxed if no force is over 0.15 eV/Å. A learned potential proposes how the ions follow a strain or a field, and directions in which it slides are pinned. That can leave one cell's modulus a fifth too high. The moduli are Voigt's averages, an upper bound. Neighbours are counted within 0.4 Å of the sum of their covalent radii but not across four-membered rings, and their means are over the atoms. The mean bond length averages each kind of bond's median. The formation energy is from the elements' crystals and molecules, whose runs had their own cutoff and k-meshes, with no correction. The electrons' responses are plain r²SCAN's. The spectrum is our DFT code's, of independent electrons on a 2×2×2 mesh, with the empty bands raised by HSE06's shift. Tauc's line is fitted where α is 100,000 to 400,000 per cm. The index is at 1550 nm, from that spectrum alone. The index leaves out the defects' absorption, below the Tauc gap or under 0.25 eV in r²SCAN. From that cut up to the foot of the range of Tauc's fit, or to 0.2 eV above the cut if that is higher, ε₂ is capped by a curve of Tauc's form, (1 − cut/E)², which is scaled to meet the spectrum there, so that ε₂ falls to zero with no step. That shape is a choice. The index's standard error holds the cut and the cap still. A nearly gapless cell's index can be a fifth from the others'. The gap between a cell's HSE06 levels is left out where its gap at Γ in r²SCAN+rVV10 is under 0.25 eV, as such a cell may have a lower state with spin. In plain r²SCAN the mean gap of the cells whose HSE06 gaps are given is 1.17 eV at Γ, but 1.08 eV on the spectrum's mesh, so a gap at Γ can overstate a cell's band gap.", "check_against_measurements": {"summary": "Against measurements on chalcogenide films and glasses, this method's mean error, and its root-mean-square error in a change, were: density 3% low and 4% (32 cases, and 1 with no value); Young's modulus 14% low and 20% (32 cases); index 7% high and 11% (18 cases); dielectric constant κ 4% high and 24% (8 cases, and 2 with no value); Tauc gap 22% low and 29% (27 cases). Over amorphous materials of all sorts, they were 1% high and 2% for 50 bond lengths, and 1% high and 13% for 53 coordination numbers. Between like materials the Tauc gap did no better than predicting no change. There were too few cases to judge dielectric constant κ. No formation energy or thermal conductivity was compared. The check didn't have the cap on the spectrum, or our DFT code's relaxation, spectra and levels, so the errors with those are untested.", "properties": {"density": {"bar": "met", "least_change_taken_as_resolved": "10%"}, "Young's modulus": {"bar": "missed, with an error in a change of 20%, against a bar of 13% and 44% for predicting no change", "least_change_taken_as_resolved": "22%"}, "refractive index": {"bar": "missed, with an error in a change of 11%, against a bar of 3.5% and 22% for predicting no change", "least_change_taken_as_resolved": "13%"}, "mean bond length": {"bar": "missed, with an error in a change of 2.7% among films, against a bar of 2% and 22% for predicting no change", "least_change_taken_as_resolved": "4%"}, "mean coordination number": {"bar": "missed, with an error in a change of 13% (15% among films), against a bar of 10% and 69% for predicting no change", "least_change_taken_as_resolved": "17%"}}, "failed": {"Tauc gap, between like materials": "an error in a change of 29%, against a bar of 9% and 24% for predicting no change"}}, "density_g_per_cm3": {"mean": 4.224, "standard_error": 0.022, "cells": 6}, "youngs_modulus_gpa": null, "refractive_index": {"mean": 2.724, "standard_error": 0.021, "cells": 6}, "static_dielectric_constant": {"mean": 9.885, "standard_error": 0.486, "cells": 3}, "tauc_gap_ev": {"mean": 1.539, "standard_error": 0.033, "cells": 6}, "mean_coordination": {"mean": 2.21, "standard_error": 0.006, "cells": 6}, "mean_bond_length_angstrom": {"mean": 2.373, "standard_error": 0.001, "cells": 6}, "formation_energy_ev_per_atom": {"mean": 0.031, "standard_error": 0.002, "cells": 6}, "reuss_lower_bound_on_youngs_modulus_gpa": null, "neighbours": {"As": {"P": {"number": 0.021, "median_distance_angstrom": 2.492}, "Se": {"number": 2.99, "median_distance_angstrom": 2.424}}, "P": {"As": {"number": 0.067, "median_distance_angstrom": 2.492}, "P": {"number": 0.067, "median_distance_angstrom": 2.266}, "Se": {"number": 3.433, "median_distance_angstrom": 2.273}}, "Se": {"As": {"number": 0.604, "median_distance_angstrom": 2.424}, "P": {"number": 0.217, "median_distance_angstrom": 2.273}, "Se": {"number": 1.141, "median_distance_angstrom": 2.357}}}, "spectrum": {"note": "Near and below the gap it includes the defect states that so fast a quench leaves. There one cell's transition can dominate, and so coarse a mesh can exaggerate it.", "photon_energy_ev": [0.5, 1.0, 1.5, 2.0, 2.5, 3.0, 3.5, 4.0, 4.5], "epsilon_2": [0.0, 0.693, 0.298, 1.612, 4.511, 7.117, 8.352, 8.825, 8.423]}, "each_cells_hse06_gap_between_levels_at_gamma_ev": [1.679, null, 1.566, 1.903, 1.612, null], "hse06_shift_of_the_spectrum_ev": 0.521, "each_cells_refractive_index": [2.676, 2.789, 2.717, 2.682, 2.786, 2.695], "notes_on_the_results": {"why_null": "Values of youngs_modulus_gpa and reuss_lower_bound_on_youngs_modulus_gpa that aren't known to be sound are left out.", "remarks": ["Cell 2 gave no response to a field. As VASP had left it, its gap in r²SCAN is under 0.25 eV, which is too narrow for a finite field.", "HSE06's highest filled and lowest empty levels at Γ may be a defect's.", "HSE06's shift is how much further apart it puts the six levels on each side of the gap, on average, than r²SCAN does.", "Tauc's line is fitted to the cells' mean r²SCAN spectrum of independent electrons, raised by HSE06's shift, where α is 100,000 to 400,000 cm⁻¹.", "The cells that have a spectrum have a mean density of 4.224 g/cm³.", "The index depends on the place and the shape of its cut. With a linear ramp from 0.2 eV below the cut to 0.2 eV above it, in place of the cap, it would be 2.732."]}, "run_times": ["melt and quench on a learned NEP in LAMMPS, and an anneal on PET-MAD-S 1.6, 6 runs (97 to 104 atoms): 750 to 1,241 s each on 4 vCPUs (AMD EPYC, Intel Xeon).", "r²SCAN+rVV10 relaxation in our DFT code, 6 runs (97 to 104 atoms): 94 to 608 s each on 8 vCPUs (AMD EPYC, Intel Xeon).", "r²SCAN optical spectrum and HSE06 levels in our DFT code, 6 runs (97 to 104 atoms): 107 to 271 s each on 16 vCPUs (AMD EPYC, Intel Xeon)."]}